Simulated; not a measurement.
{"formula": "LaY5Te6", "space_group": "C2/m", "property": "plasma frequency and Fermi velocity", "method": {"name": "r²SCAN+rVV10", "program": "The DFT code and BoltzTraP2 26.3.1", "known_error": "In our tests on 28 metals, its plasma frequencies missed the measured ones by 13% in the median and were mostly too high, most of all in the magnets Fe and FeSn, at 1.7 and 2.6 times the measured."}, "notes": ["The sums over the Fermi surface are at 300 K, without spin–orbit coupling. The plasma frequency is Drude's, unscreened. All electrons are taken to have one mean free path λ, which isn't calculated. Correlations that make electrons heavier are left out."], "caution": "Some of these results are doubtful; see the notes after them.", "structure": {"cell": {"a": 7.574, "b": 13.15, "c": 7.586, "beta": 109.47}, "sites": [["La", "2a", 0, 0, 0], ["Y", "2d", 0, 0.5, 0.5], ["Y", "4g", 0, 0.3334, 0], ["Y", "4h", 0, 0.1575, 0.5], ["Te", "4i", 0.2617, 0, 0.7499], ["Te", "8j", 0.2416, 0.3272, 0.7417]], "relaxed_in": "r²SCAN+rVV10", "starting_structure": "a calculated one from the Alexandria database"}, "values": {"plasma_frequency_eV": 4.72, "rms_fermi_velocity_1e5_m_per_s": 6.58, "resistivity_times_mean_free_path_1e-16_ohm_m2": 15.3, "lowest_plasma_frequency_eV": 4.42, "highest_plasma_frequency_eV": 4.93, "resistivity_times_mean_free_path_along_best_axis_1e-16_ohm_m2": 14.2, "resistivity_times_mean_free_path_along_worst_axis_1e-16_ohm_m2": 16.9}, "ground_state": {"method": "r²SCAN+rVV10", "program": "dft", "energy_above_hull_meV_per_atom": 32, "magnetic_order": "none"}, "notes_on_the_results": {"notes": ["The plasma frequency is 4.93 eV at 14° from [101], 4.80 at 14° from [10−1] and 4.42 along b, with a root mean square of 4.72. On their own k-mesh, these sums have 0.59 states per eV and atom at the Fermi level.", "The resistivity times λ is 14.2 × 10⁻¹⁶ Ω m² at 11° from [101], 15.0 at 11° from [10−1] and 16.9 along b, with a harmonic mean of 15.3.", "A check of the slopes at some points suggests that the interpolation makes the plasma frequency about 3% too low."]}, "run_times": {"this_property": ["r²SCAN+rVV10 single point with band energies, 20 runs (12 atoms, 135 k-points): from 16 s (bands at 68 k-points) to 92 s (bands at 1,408 k-points) on 16 vCPUs (AMD EPYC), summing to 19 min.", "BoltzTraP2, band interpolation and Boltzmann transport, 4 runs (12 atoms): from 4 s (7 bands, 68 irreducible k-points) to 9 s (8 bands, 1,241 irreducible k-points) on 4 vCPUs (Intel Xeon), summing to 24 s.", "BoltzTraP2, band interpolation and Boltzmann transport, 2 runs (12 atoms, 8 bands): 49 s (4,069 irreducible k-points) and 6.3 min (11,263 irreducible k-points) on 32 vCPUs (AMD EPYC).", "Together these used 8.9 vCPU-hours."]}}